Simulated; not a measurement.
{"formula": "SrRhZn3", "space_group": "C2/m", "property": "orbital make-up of the electronic states", "method": {"name": "r²SCAN, with Löwdin's projections of the states", "program": "our DFT code", "known_error": "In our tests on 61 crystals, our DFT code and VASP agreed within 0.05 eV on a centre and 1 point on a share nine times in ten, but another choice of orbitals often changes a share by 10 to 60% of itself, and typically moves a centre by 0.1 eV, or by 0.3 for an early metal's d and 0.7 for a metal's p."}, "notes": ["Our DFT code projects the states on free atoms' orbitals, made orthogonal by Löwdin's method, and our own script averages over energy, so counts and shares are approximate.", "A shell's centre is the mean energy of the middle 80% of its filled states, over all its element's atoms, and its marks are the means around their 10% and 90% points. Its count includes its share of the bonds, so a formally empty shell has one too.", "In our tests against measurement (in arXiv:1505.05245 and arXiv:2007.11150), r²SCAN put the d states of Zn and Cd 1.6 to 3.2 eV too high.", "Energies are from the Fermi level, and states are counted down to −12 eV, or −17 for Zn 3d. A shell may have gaps between its marks, so its centre is a mean and needn't be a level. Weight in a distant band can pull a mark far out, and the centre too.", "Densities of states are of both spins, and are converged to about 5%, except beside narrow peaks and in dips. Those at the Fermi level are averaged over about 0.1 eV, so beside a steep edge they take in its tail.", "The empty d shell of Sr is projected on for the shares, and not for the counts.", "The d shell of Sr is wide enough to take in part of the neighbours' states, so its weight at the Fermi level can be too high."], "caution": "Some of these results are doubtful; see the notes after them.", "values": {"filled_shells": {"Rh 4d": {"electrons_per_atom": 8.9, "centre_eV": -2.31, "lower_mark_eV": -4.2, "upper_mark_eV": -1.2}, "Zn 3d": {"electrons_per_atom": 10.0, "centre_eV": -7.41, "lower_mark_eV": -7.9, "upper_mark_eV": -7.0}}, "states_at_the_fermi_level_per_eV_per_atom": 0.42, "mean_states_per_eV_per_atom_in_ranges_from_the_fermi_level": {"−1.5 to 0 eV": 0.42, "−0.3 to 0 eV": 0.43, "0 to 0.3 eV": 0.45, "0 to 1.5 eV": 0.52}, "shares_at_the_fermi_level_percent": {"Rh 4d": 23, "Sr 4d": 22, "Zn 3d": 1, "the rest": 54}, "states_at_the_fermi_level_per_eV_per_atom_of_its_element": {"Sr 4d": 0.46, "Rh 4d": 0.49, "Zn 3d": 0.01}}, "structure": {"cell": {"a": 10.996, "b": 4.334, "c": 9.187, "beta": 110.47}, "sites": [["Sr", "4i", 0.3512, 0, 0.2229], ["Rh", "4i", 0.0995, 0, 0.3004], ["Zn", "2a", 0, 0, 0], ["Zn", "2c", 0, 0, 0.5], ["Zn", "4i", 0.2968, 0, 0.5664], ["Zn", "4i", 0.403, 0, 0.8616]], "relaxed_in": "r²SCAN", "starting_structure": "a calculated one from the Open Quantum Materials Database"}, "ground_state": {"method": "r²SCAN", "program": "our DFT code", "energy_above_hull_meV_per_atom": 7, "magnetic_order": "none"}, "notes_on_the_results": {"notes": ["Within 1.5 eV of the Fermi level the density of states, per eV and atom and averaged over about 0.1 eV, is highest (0.68) at +1.05 eV. Within 1.5 eV of the Fermi level it is lowest (0.35) at −0.60 eV.", "The rest of the states lies in shells that aren't named, such as most elements' outer s, or in no orbital, as between the atoms. At the Fermi level it is so large that the named shells are a poor description. Most metals' empty p shells aren't projected on, so their neighbours' counts and shares take in part of that weight."]}, "run_times": {"this_property": ["Our DFT code, r²SCAN single point with density of states, 2 runs (10 atoms, 9×9×9 k-mesh, 17×17×17 k-mesh for the density of states): 91 s to 2.7 min each on 16 vCPUs.", "Of these, the runs added for the analysis of the shells (methods run: r²SCAN) used 43 vCPU-minutes.", "Of these, the runs added for the analysis of the Fermi level (methods run: r²SCAN) used 24 vCPU-minutes.", "A calculation may also rest on runs that weren't added for it."]}}